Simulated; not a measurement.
{"formula": "BaFe(CO3)2", "space_group": "P-1", "property": "electronic permittivity and Born charges", "method": {"name": "HSE06 perturbation theory, with the ions held, on the structure from r²SCAN+U (U = 2.5 eV on Fe), in its magnetic order", "program": "dft", "known_error": "In our tests of HSE06 on 15 magnetic insulators, beside four in which it gave no value or didn't finish, the electronic permittivity was typically 6% from the measured one, and no crystal's mean error was much over 10%, except in two compounds of Eu, whose values were 20 and 51% too high."}, "notes": ["The indices and the reflectance, at normal incidence, hold well below the gap and above the vibrations, and the polarisability is by Clausius and Mossotti's relation. A single permittivity is a mean over directions, and the single index and the reflectance follow from the mean electronic permittivity. The principal indices are listed lowest first, and the birefringence is their spread.", "Tensors have x along a and y in the plane of a and b, and a Born tensor is that of the atom at its site's listed position, with a row for each direction of the field. An element's sites are numbered in the structure's order.", "The remaining notes are on the crystal's structure and ground state.", "The crystal's structure is within 0.1 Å of space group R-3.", "In our tests on oxides, the gap in r²SCAN with a U missed measured ones by 0.5 eV on average, and was about as often too wide as too narrow.", "r²SCAN+U can choose the wrong magnetic order, or give one to a crystal that really has none.", "With a U, an order of the d orbitals can distort a crystal far more than it really does."], "caution": "Some of these results are doubtful; see the notes after them.", "structure": {"cell": {"a": 5.059, "b": 5.082, "c": 6.343, "alpha": 67.06, "beta": 66.76, "gamma": 60.27}, "sites": [["Ba", "1a", 0, 0, 0], ["Fe", "1h", 0.5, 0.5, 0.5], ["C", "2i", 0.2423, 0.244, 0.2795], ["O", "2i", 0.0418, 0.5645, 0.7279], ["O", "2i", 0.3447, 0.961, 0.2707], ["O", "2i", 0.4347, 0.3444, 0.2753]], "relaxed_in": "r²SCAN+U (U = 2.5 eV on Fe)", "starting_structure": "a calculated one from the Open Quantum Materials Database"}, "values": {"electronic_permittivity": 2.87, "refractive_index": 1.69, "principal_refractive_indices": [1.562, 1.753, 1.756], "birefringence": 0.195, "reflectance_below_the_gap": 0.066, "electronic_polarisability_Å3_per_formula_unit": 11.6, "electronic_permittivity_tensor": [[3.07, 0, 0.02], [0, 3.08, 0.02], [0.02, 0.02, 2.44]], "born_charges_e": [{"site": "Ba", "mean": 2.69, "tensor": [[2.71, -0.07, 0], [0.08, 2.72, 0.01], [-0.02, 0, 2.63]]}, {"site": "Fe", "mean": 2.53, "tensor": [[2.69, 0.18, 0.16], [-0.04, 2.62, 0.12], [0.08, 0.1, 2.26]]}, {"site": "C", "mean": 2.35, "tensor": [[3.36, -0.06, 0.04], [0, 3.42, 0.03], [0.07, 0.05, 0.25]]}, {"site": "O1", "mean": -1.64, "tensor": [[-2.11, 0.72, 0.13], [0.72, -1.93, 0.06], [0.15, 0.03, -0.88]]}, {"site": "O2", "mean": -1.64, "tensor": [[-1.35, -0.24, -0.16], [-0.26, -2.69, 0.06], [-0.14, 0.09, -0.88]]}, {"site": "O3", "mean": -1.67, "tensor": [[-2.6, -0.48, -0.09], [-0.48, -1.48, -0.22], [-0.11, -0.21, -0.95]]}]}, "ground_state": {"method": "r²SCAN+U", "program": "dft", "energy_above_hull_meV_per_atom": 20, "magnetic_order": "antiferromagnetic"}, "notes_on_the_results": {"notes": ["The structure's stability wasn't tested in HSE06. In r²SCAN+U a vibration at Γ is imaginary, at 39i cm⁻¹.", "The remaining notes are on the crystal's structure and ground state.", "The crystal's relaxation began in space group R-3m with 10 atoms in the primitive cell, and didn't keep that symmetry."]}, "run_times": {"this_property": ["HSE06 single point (20 atoms, 18 k-points, spin-polarised): 6.6 min on 16 vCPUs (Intel Xeon).", "HSE06 DFPT permittivity and Born charges with their ground state (20 atoms, 18 k-points, further k-points of its own for the field's response, spin-polarised): 3.1 min on 32 vCPUs (Intel Xeon).", "Together these used 3.4 vCPU-hours."]}}